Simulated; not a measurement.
{"formula": "TaW", "space_group": "P-1", "property": "Bader charges", "method": {"name": "r²SCAN, with Bader's analysis of the density", "program": "our DFT code", "known_error": "In our tests on over 100 crystals, our DFT code's and VASP's mean charges of an element differed by 0.01 e in the median, and by about 0.3 e at most, in perchlorates, where our DFT code's match a calculation with all the electrons."}, "notes": ["Sites are numbered by element in the order of the structure's list, and are given only where an element's atoms differ by 0.05 e or more.", "A Bader charge is not an oxidation state: in a salt it's usually smaller, and in an alloy it also counts how the atoms share the space.", "Our own script averages the atoms' charges, and gives any maximum of the density on a bond between two like atoms of a non-metal or metalloid to those atoms.", "Electrons between the atoms, as in an electride, count as an atom's unless the density has a maximum there.", "The values leave out spin–orbit coupling."], "structure": {"cell": {"a": 5.365, "b": 5.59, "c": 9.528, "alpha": 72.94, "beta": 87.27, "gamma": 80.07}, "sites": [["Ta", "2i", 0.1188, 0.3795, 0.3725], ["Ta", "2i", 0.1294, 0.126, 0.8758], ["Ta", "2i", 0.1341, 0.8767, 0.3715], ["Ta", "2i", 0.3748, 0.8738, 0.6312], ["W", "2i", 0.1233, 0.6239, 0.88], ["W", "2i", 0.3724, 0.129, 0.122], ["W", "2i", 0.3791, 0.3769, 0.6254], ["W", "2i", 0.3797, 0.6269, 0.122]], "relaxed_in": "r²SCAN", "starting_structure": "a calculated one from the Alexandria database"}, "values": {"mean_charges_e": {"Ta": 0.44, "W": -0.44}, "charges_of_unlike_sites_e": {"Ta1": 0.42, "Ta2": 0.62, "Ta3": 0.29, "Ta4": 0.44, "W1": -0.41, "W2": -0.41, "W3": -0.66, "W4": -0.28}, "mean_basin_volumes_Å3": {"Ta": 15.7, "W": 18.0}}, "ground_state": {"method": "r²SCAN", "program": "our DFT code", "energy_above_hull_meV_per_atom": 37, "magnetic_order": "none"}, "notes_on_the_results": {"notes": ["The remaining notes are on the crystal's structure and ground state.", "The crystal lies 37 meV per atom above another structure of this formula, one from OQMD in space group Imma."]}, "run_times": {"this_property": ["Our DFT code, r²SCAN single point with Bader charges (16 atoms, 384 k-points): 61 s on 16 vCPUs (AMD EPYC)."]}}